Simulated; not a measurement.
{"formula": "La3Mg2Ga", "space_group": "Cmmm", "property": "optical response and colour of a metal", "method": {"name": "r²SCAN", "program": "dft", "known_error": "In our tests on 21 metals, its reflectance near 633 nm missed the measured one by 4 percentage points in the median, but by 19 to 28 in copper, TiN and AuAl₂, and in an earlier test by 38 in VN."}, "notes": ["The spectrum is that of independent particles, without local fields or spin–orbit coupling. The free electrons' damping isn't calculated, but taken as 0.1 eV. The transitions between bands are smeared by 0.1 eV, and their lifetimes, which would smooth peaks and dips, are left out.", "A reflectance is a flat surface's at normal incidence, and the colour is that of its mirror reflection in daylight. They and ε are means over polarisations. The film is free-standing and has that mean ε, and the sunlight is AM1.5G. The sphere is far smaller than the wavelength, and a value for a range is a mean over photon energy.", "r²SCAN misplaces the f levels of La, so the transitions from or to them are unreliable.", "The lowest plasmon is taken as the first energy at which ε₁ rises through zero with an ε₂ under 2, or under 5 if that zero is sharp. The strongest peak of energy loss can lie far higher. Over 8 eV ε₁ often grazes zero, so the plasmon can be many eV wide, and another zero could have counted. Its energy hasn't been tested against measurement."], "values": {"unscreened_plasma_energy_of_free_electrons_eV": 2.48, "least_unscreened_plasma_energy_over_polarisations_eV": 2.0, "polarisation_of_plasmon_and_onset": "along c", "lowest_plasmon_eV": 10.7, "interband_onset_eV": null, "reflectance_percent": {"450 nm": 57, "550 nm": 60, "633 nm": 60, "650 nm": 60}, "permittivity_at_633_nm": {"ε1": -5.4, "ε2": 21}, "interband_ε2": {"0.5 eV": 52, "0.75 eV": 30, "1 eV": 36, "1.25 eV": 41, "1.5 eV": 31, "2 eV": 21, "3 eV": 10, "5 eV": 4.5}, "plasmonic_quality_−ε1/ε2_at_633_nm": 0.25, "colour_CIELAB": {"L*": 82, "a*": -2, "b*": 2, "C*": 3}, "sunlight_absorbed_by_an_opaque_piece_percent": 39, "daylight_through_a_10_nm_film_percent": 23, "width_of_hyperbolic_range_eV": 0.0, "absorption_of_a_small_sphere_in_water_um2_per_um3": {"400 to 700 nm": 18, "700 to 1350 nm": 4.2}, "mean_interband_ε2_from_800_to_2500_nm": 36}, "structure": {"cell": {"a": 5.518, "b": 16.752, "c": 3.868}, "sites": [["La", "2a", 0, 0, 0], ["La", "4i", 0, 0.3472, 0], ["Mg", "4j", 0, 0.179, 0.5], ["Ga", "2c", 0.5, 0, 0.5]], "relaxed_in": "r²SCAN", "starting_structure": "a calculated one from the Alexandria database"}, "ground_state": {"method": "r²SCAN", "program": "dft", "energy_above_hull_meV_per_atom": 31, "magnetic_order": "none"}, "notes_on_the_results": {"notes": ["The free electrons' plasma energy is 2.48 eV (2.6 along a, 2.0 along b and 2.7 along c). The plasmon is given for light polarised along c, where the crystal conducts best. That polarisation's ε₁ first rises through zero at 0.50 eV, but with an ε₂ of 41 that is too damped to count as a plasmon. The lowest zero that is sharp, or has little loss, is the plasmon at 10.70 eV.", "Up to 8 eV, the mean ε₂ of the transitions between bands has a local peak of 41 at 1.2 eV. For light polarised along c, the ε₂ of the transitions between bands is already over 1 at 0.3 eV, the lowest energy that is looked at, so no onset is given. A clear window, in which it stays under 1 just above the plasmon, is looked for only where the plasmon lies under 5 eV.", "At 633 nm, depending on the polarisation, it reflects 59% along a, 61% along b and 60% along c, a contrast of 2 points.", "The absorption of a small sphere of it in water has no strong, clear peak between 0.5 and 5 eV, but rises to 96 μm² per μm³ by 5 eV. The sphere's plasmon needs ε₁ near −3.5 and a small ε₂.", "From 0.50 eV to 0.78 eV, ε₁ is negative for one polarisation and positive for another, and that is the widest of several such stretches. But to count as hyperbolic it has to be larger in size than ε₂ in both, and no such range is 0.05 eV wide. Within that stretch it comes nearest at 0.64 eV, where ε is 3.6 + 26i along a, −15 + 48i along b and 12 + 37i along c."]}, "run_times": {"this_property": ["r²SCAN single point with independent-particle optics (6 atoms, 336 k-points, 85 empty bands): 14 min on 4 vCPUs (AMD EPYC)."]}}